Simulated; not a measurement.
{"formula": "GaAl7O12", "space_group": "R-3", "property": "orbital make-up of the electronic states", "method": {"name": "r²SCAN, with Löwdin's projections of the states", "program": "our DFT code", "known_error": "In our tests on 61 crystals, our DFT code and VASP agreed within 0.05 eV on a centre and 1 point on a share nine times in ten, but another choice of orbitals often changes a share by 10 to 60% of itself, and typically moves a centre by 0.1 eV, or by 0.3 for an early metal's d and 0.7 for a metal's p."}, "notes": ["Our DFT code projects the states on free atoms' orbitals, made orthogonal by Löwdin's method, and our own script averages over energy, so counts and shares are approximate.", "A shell's centre is the mean energy of the middle 80% of its filled states, over all its element's atoms, and its marks are the means around their 10% and 90% points. Its count includes its share of the bonds, so a formally empty shell has one too.", "What a shell has below the lowest energy that is counted, as in the 2s bands of N, O and F, is left out, so its count can be short.", "Energies are from the valence-band top, and states are counted down to −12 eV, or −17 for Ga 4s. A shell may have gaps between its marks, so its centre is a mean and needn't be a level. Weight in a distant band can pull a mark far out, and the centre too.", "The shares of the highest filled and the lowest empty state are means over any states that are degenerate with them. Those within 0.3 eV can differ, since a flatter band nearby can outweigh that state.", "The remaining notes are on the crystal's structure and ground state.", "The gap in r²SCAN is typically 20 to 30% too narrow, by our tests."], "caution": "Some of these results are doubtful; see the notes after them.", "values": {"filled_shells": {"Ga 4s": {"electrons_per_atom": 0.5, "centre_eV": -5.77, "lower_mark_eV": -6.7, "upper_mark_eV": -2.4}, "Ga 4p": {"electrons_per_atom": 0.8, "centre_eV": -3.72, "lower_mark_eV": -5.8, "upper_mark_eV": -1.3}, "Al 3p": {"electrons_per_atom": 0.7, "centre_eV": -3.64, "lower_mark_eV": -5.8, "upper_mark_eV": -1.4}, "O 2p": {"electrons_per_atom": 5.1, "centre_eV": -2.45, "lower_mark_eV": -5.6, "upper_mark_eV": -0.5}}, "shares_within_0.3_eV_of_the_valence_band_top_percent": {"O 2p": 96, "Al 3p": 1, "the rest": 2}, "shares_within_0.3_eV_of_the_conduction_band_bottom_percent": {"Ga 4s": 23, "O 2p": 8, "Al 3p": 4, "Ga 4p": 1, "the rest": 64}, "shares_of_the_highest_filled_state_percent": {"O 2p": 98, "the rest": 2}, "shares_of_the_lowest_empty_state_percent": {"Ga 4s": 23, "O 2p": 5, "Al 3p": 1, "the rest": 71}}, "structure": {"cell": {"a": 9.575, "c": 13.056}, "sites": [["Ga", "6c", 0, 0, 0.1435], ["Al", "6c", 0, 0, 0.3511], ["Al", "18f", 0.0017, 0.5011, 0.1475], ["Al", "18f", 0.0024, 0.5004, 0.3514], ["O", "18f", 0.0005, 0.347, 0.7513], ["O", "18f", 0.0025, 0.1565, 0.2523], ["O", "18f", 0.0138, 0.179, 0.5833], ["O", "18f", 0.0139, 0.8276, 0.0815]], "relaxed_in": "r²SCAN", "starting_structure": "an ordered model of a disordered alloy, made by putting other elements into a structure from the Materials Project or the Crystallography Open Database and relaxing it with the learned potential PET-OMat"}, "ground_state": {"method": "r²SCAN", "program": "our DFT code", "energy_above_hull_meV_per_atom": 8, "magnetic_order": "none"}, "notes_on_the_results": {"notes": ["The rest of the states lies in shells that aren't named, such as most elements' outer s, or in no orbital, as between the atoms. At the conduction-band bottom it is so large that the named shells are a poor description."]}, "run_times": {"this_property": ["Our DFT code, r²SCAN single point with density of states (40 atoms, 4×4×4 k-mesh, 8×8×8 k-mesh for the density of states): 27 s on 16 vCPUs (AMD EPYC)."]}}